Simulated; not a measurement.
{"material": "amorphous Sn₃₉Zn₃₁Ge₃₀ oxide", "family": "amorphous oxide semiconductors", "design": {"base": "Zn", "second": "Sn", "second_percent": 39, "third": "Ge", "third_percent": 30, "fourth": null, "fourth_percent": 0}, "nominal_atomic_percent": {"Ge": 11.15, "O": 62.83, "Sn": 14.5, "Zn": 11.52}, "method": "One cell of this glass, which learned potentials quenched from the melt and DFT then relaxed. One cell's values scatter about the glass's. Springs kept the hot anions from pairing. So fast a quench leaves more disorder than a real glass has, and the composition may really crystallise or unmix. VASP then calculated the cells in r²SCAN+rVV10 at one k-point, without spin. A cell counts as relaxed if no force is over 0.15 eV/Å. A learned potential proposes how the ions follow a strain or a field, and directions in which it slides are pinned. That can leave one cell's modulus a fifth too high. The moduli are Voigt's averages, an upper bound. Neighbours are counted within 1.32 times the cation's usual distance to its three nearest anions, and their means are over the cations. The mean bond length averages each kind of bond's median. The formation energy is from the elements' crystals and molecules, whose runs had their own cutoff and k-meshes, with no correction. The electrons' responses are plain r²SCAN's. ε∞ is from our DFT code, by perturbation theory on a 3×3×3 mesh, with the cells as VASP had relaxed them. The ions' part of κ is VASP's, with Born charges from a finite field at one k-point. The spectrum is VASP's, of independent electrons on a 3×3×3 mesh, with the empty bands raised by HSE06's shift. Tauc's line is fitted where α is 30,000 to 200,000 per cm, and no gap is given where it ends well below the cells' lowest transitions. The index is at 633 nm, from our DFT code's ε∞, with that spectrum's dispersion.", "check_against_measurements": {"summary": "Against measurements on dense films and bulk glasses of oxides and oxynitrides, this method's mean error, and its root-mean-square error in a change, were: density 1% low and 5% (45 cases); Young's modulus 18% low and 21% (29 cases); index 1% high and 3% (34 cases); dielectric constant κ 3% low and 37% (76 cases); Tauc gap 13% low and 23% (31 cases, and 1 with no value). Over amorphous materials of all sorts, they were 1% high and 2% for 50 bond lengths, and 1% high and 13% for 53 coordination numbers. No formation energy or thermal conductivity was compared. Those cases had ε∞ from VASP's finite field at one k-point, so the index and κ with our DFT code's ε∞ haven't been compared with measurements.", "properties": {"density": {"bar": "met", "least_change_taken_as_resolved": "12%"}, "Young's modulus": {"bar": "missed, with an error in a change of 21% (23% among films), against a bar of 11% and 64% for predicting no change", "least_change_taken_as_resolved": "26%"}, "refractive index": {"bar": "missed, with an error in a change of 4.1% among films, against a bar of 3.5% and 19% for predicting no change", "least_change_taken_as_resolved": "7%"}, "dielectric constant κ": {"bar": "missed, with an error in a change of 37% (45% among films), against a bar of 15% and 90% for predicting no change", "least_change_taken_as_resolved": "57%"}, "mean bond length": {"bar": "missed, with an error in a change of 2.7% among films, against a bar of 2% and 22% for predicting no change", "least_change_taken_as_resolved": "4%"}, "mean coordination number": {"bar": "missed, with an error in a change of 13% (15% among films), against a bar of 10% and 69% for predicting no change", "least_change_taken_as_resolved": "17%"}}}, "atoms_in_the_cell": {"Ge": 11, "O": 61, "Sn": 14, "Zn": 11}, "density_g_per_cm3": 5.767, "youngs_modulus_gpa": 104.368, "mean_coordination": 5.056, "mean_bond_length_angstrom": 1.973, "formation_energy_ev_per_atom": -1.707, "static_dielectric_constant": 12.799, "refractive_index": 2.015, "bulk_modulus_gpa": 97.044, "shear_modulus_gpa": 39.511, "electronic_dielectric_constant": 3.907, "hse06_gap_between_levels_at_gamma_ev": 2.863, "failures": [], "structure_from_the_learned_potential": {"cubic_cell_side_angstrom": 10.642, "positions_angstrom": {"Ge": [[5.052, 4.567, 7.007], [9.763, 8.068, 9.367], [8.676, 6.34, 5.565], [0.764, 1.094, 4.98], [0.083, 3.996, 6.014], [5.568, 6.929, 1.598], [5.199, 0.76, 1.451], [5.304, 0.455, 7.429], [4.962, 3.733, 2.177], [10.436, 7.208, 1.78], [3.025, 4.627, 4.95]], "O": [[7.267, 6.081, 4.487], [1.359, 7.994, 5.942], [2.731, 5.278, 6.789], [5.722, 2.194, 2.504], [4.959, 0.571, 5.719], [6.915, 8.467, 5.921], [1.991, 5.682, 10.153], [1.151, 3.648, 1.509], [6.04, 9.829, 8.41], [4.292, 4.076, 8.534], [7.536, 4.337, 9.694], [5.627, 7.08, 10.434], [7.568, 2.839, 4.409], [3.27, 9.008, 0.212], [0.862, 0.753, 0.9], [5.197, 7.844, 3.098], [2.123, 9.252, 3.344], [8.563, 9.072, 10.225], [10.384, 10.231, 5.309], [1.31, 6.565, 2.424], [9.339, 9.04, 7.795], [8.032, 0.512, 6.46], [4.367, 3.681, 5.601], [2.019, 2.666, 9.205], [2.178, 1.289, 3.916], [6.257, 1.882, 7.812], [8.505, 6.303, 7.263], [0.344, 7.935, 0.25], [9.189, 6.415, 9.692], [2.047, 0.043, 6.084], [8.913, 1.223, 9.313], [6.058, 5.137, 2.114], [0.742, 2.27, 6.307], [5.97, 1.927, 10.574], [3.461, 6.331, 4.593], [4.278, 10.546, 2.738], [9.94, 3.404, 10.007], [9.425, 7.855, 5.003], [4.051, 3.873, 0.649], [0.334, 4.831, 7.588], [0.903, 0.217, 8.495], [4.138, 8.632, 5.478], [8.371, 0.839, 1.261], [8.38, 3.345, 1.795], [6.103, 9.985, 0.874], [9.374, 5.832, 1.849], [9.175, 3.264, 6.996], [6.745, 4.279, 6.833], [3.678, 1.149, 0.609], [7.337, 7.453, 1.628], [5.103, 6.356, 6.686], [3.867, 0.954, 8.352], [3.491, 4.145, 3.108], [0.756, 7.93, 8.547], [1.367, 4.168, 4.726], [9.778, 8.675, 2.479], [3.454, 7.961, 8.388], [3.748, 6.588, 1.505], [9.639, 4.987, 4.958], [10.298, 1.778, 3.698], [7.84, 10.35, 3.492]], "Sn": [[8.342, 9.593, 5.299], [0.604, 9.424, 7.126], [5.682, 7.316, 4.956], [3.516, 10.381, 4.566], [3.119, 7.236, 6.569], [7.456, 2.472, 6.342], [4.134, 2.451, 9.74], [0.283, 1.575, 9.832], [2.225, 7.651, 9.933], [8.377, 1.688, 3.065], [7.894, 2.483, 10.524], [7.977, 9.406, 1.53], [9.083, 4.748, 8.415], [2.469, 5.069, 1.409]], "Zn": [[7.906, 5.009, 2.967], [3.084, 7.596, 3.076], [5.022, 8.879, 9.788], [1.244, 1.986, 2.361], [2.094, 4.558, 8.52], [7.374, 6.333, 10.33], [0.498, 8.562, 4.19], [7.97, 10.343, 8.517], [10.06, 4.246, 1.113], [2.487, 10.281, 1.439], [2.187, 1.449, 7.538]]}}, "structure_relaxed_by_dft": {"cubic_cell_side_angstrom": 10.617, "positions_angstrom": {"Ge": [[5.043, 4.564, 7.013], [9.75, 8.037, 9.334], [8.636, 6.332, 5.553], [0.765, 1.093, 4.964], [0.076, 3.993, 5.989], [5.559, 6.911, 1.592], [5.184, 0.748, 1.45], [5.304, 0.458, 7.422], [4.964, 3.725, 2.18], [10.399, 7.186, 1.782], [3.024, 4.613, 4.938]], "O": [[7.22, 6.055, 4.489], [1.354, 7.965, 5.914], [2.722, 5.263, 6.766], [5.735, 2.184, 2.506], [4.962, 0.601, 5.711], [6.897, 8.444, 5.894], [1.974, 5.663, 10.136], [1.145, 3.635, 1.496], [6.038, 9.791, 8.383], [4.267, 4.061, 8.527], [7.501, 4.325, 9.672], [5.622, 7.046, 10.4], [7.56, 2.87, 4.387], [3.267, 9.004, 0.217], [0.829, 0.74, 0.901], [5.188, 7.833, 3.088], [2.118, 9.249, 3.318], [8.555, 9.055, 10.192], [10.363, 10.207, 5.294], [1.299, 6.546, 2.441], [9.321, 9.009, 7.754], [7.999, 0.52, 6.418], [4.377, 3.673, 5.593], [2.001, 2.656, 9.193], [2.188, 1.299, 3.902], [6.266, 1.881, 7.822], [8.489, 6.3, 7.258], [0.348, 7.915, 0.254], [9.192, 6.381, 9.676], [2.054, 0.041, 6.067], [8.885, 1.218, 9.27], [6.058, 5.13, 2.114], [0.756, 2.272, 6.293], [5.934, 1.911, 10.56], [3.473, 6.324, 4.575], [4.329, 10.502, 2.763], [9.916, 3.395, 9.967], [9.396, 7.835, 4.974], [4.044, 3.87, 0.652], [0.329, 4.837, 7.562], [0.893, 0.217, 8.466], [4.126, 8.633, 5.477], [8.346, 0.83, 1.241], [8.355, 3.326, 1.775], [6.081, 9.944, 0.847], [9.332, 5.812, 1.849], [9.156, 3.252, 6.964], [6.743, 4.28, 6.836], [3.639, 1.155, 0.647], [7.329, 7.449, 1.623], [5.089, 6.353, 6.689], [3.863, 0.946, 8.347], [3.489, 4.135, 3.109], [0.775, 7.916, 8.526], [1.359, 4.167, 4.701], [9.757, 8.674, 2.471], [3.451, 7.947, 8.375], [3.731, 6.582, 1.487], [9.597, 4.979, 4.922], [10.26, 1.773, 3.69], [7.805, 10.326, 3.477]], "Sn": [[8.326, 9.57, 5.278], [0.612, 9.398, 7.099], [5.649, 7.297, 4.947], [3.524, 10.373, 4.556], [3.111, 7.222, 6.558], [7.428, 2.474, 6.319], [4.097, 2.442, 9.737], [0.27, 1.565, 9.804], [2.235, 7.629, 9.928], [8.34, 1.682, 3.049], [7.856, 2.468, 10.484], [7.959, 9.389, 1.512], [9.055, 4.733, 8.393], [2.462, 5.056, 1.416]], "Zn": [[7.909, 4.94, 3.016], [3.077, 7.594, 3.058], [5.031, 8.862, 9.779], [1.24, 1.979, 2.352], [2.08, 4.553, 8.501], [7.382, 6.295, 10.345], [0.494, 8.537, 4.156], [7.956, 10.301, 8.494], [10.031, 4.239, 1.1], [2.45, 10.244, 1.45], [2.191, 1.451, 7.515]]}}, "run_times": ["r²SCAN response to a field in our DFT code, 4 runs (97 to 102 atoms): 27 to 30 s each on one H100."]}